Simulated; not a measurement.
{"formula": "Cr2P5O16", "space_group": "P2/c", "property": "electric field gradients and quadrupole couplings", "method": {"name": "r²SCAN+U (U = 1 eV on Cr)", "program": "dft", "known_error": "In our tests on 74 crystals, none a known magnet or with a U, 83 quadrupole couplings lay typically 10% from the measured ones, but small ones can be far off, and in four salts with nearly degenerate d orbitals Fe's Mössbauer splittings were mostly 1.6 to 3 times too large."}, "notes": ["The gradients are for atoms at rest. Vzz is the tensor's principal value of largest size. A coupling is the size of eQVzz/h, for the isotope's tabulated quadrupole moment Q (Stone, IAEA, INDC(NDS)-0833, 2021). A site's number counts its element's sites in the structure's order.", "The gradients are those of the magnetic state, whose order, uneven filling of the orbitals or slight distortion can give a site a gradient or an asymmetry that the structure's symmetry forbids. Where it makes a site's atoms differ, the largest is given. An NQR line leaves out the hyperfine field of that order, which would split it.", "The remaining notes are on the crystal's structure and ground state.", "In our tests on oxides, the gap in r²SCAN with a U missed measured ones by 0.5 eV on average, and was about as often too wide as too narrow.", "r²SCAN+U can choose the wrong magnetic order, or give one to a crystal that really has none."], "caution": "The crystal's structure or ground state is in some doubt; see the notes after the results.", "values": {"sites": {"Cr": {"Vzz_1e21_V_per_m2": -3.17, "asymmetry": 0.68, "isotope": "53Cr", "quadrupole_coupling_size_MHz": 11.5, "highest_NQR_line_MHz": 6.18}, "P1": {"Vzz_1e21_V_per_m2": -7.12, "asymmetry": 0.33}, "P2": {"Vzz_1e21_V_per_m2": 5.24, "asymmetry": 0.32}, "P3": {"Vzz_1e21_V_per_m2": -5.89, "asymmetry": 0.6}, "O1": {"Vzz_1e21_V_per_m2": 9.21, "asymmetry": 0.32, "Vzz_axis": "towards a neighbouring P", "isotope": "17O", "quadrupole_coupling_size_MHz": 5.7, "highest_NQR_line_MHz": 1.68}, "O2": {"Vzz_1e21_V_per_m2": 10.1, "asymmetry": 0.39, "Vzz_axis": "at 12° to its shortest bond (to P)", "isotope": "17O", "quadrupole_coupling_size_MHz": 6.24, "highest_NQR_line_MHz": 1.82}, "O3": {"Vzz_1e21_V_per_m2": 9.72, "asymmetry": 0.23, "Vzz_axis": "at 13° to its shortest bond (to P)", "isotope": "17O", "quadrupole_coupling_size_MHz": 6.02, "highest_NQR_line_MHz": 1.79}, "O4": {"Vzz_1e21_V_per_m2": 13.6, "asymmetry": 0.34, "Vzz_axis": "at 24° to its shortest bond (to P)", "isotope": "17O", "quadrupole_coupling_size_MHz": 8.43, "highest_NQR_line_MHz": 2.48}, "O5": {"Vzz_1e21_V_per_m2": 14.0, "asymmetry": 0.38, "Vzz_axis": "at 21° to its shortest bond (to P)", "isotope": "17O", "quadrupole_coupling_size_MHz": 8.65, "highest_NQR_line_MHz": 2.52}, "O6": {"Vzz_1e21_V_per_m2": 10.0, "asymmetry": 0.51, "Vzz_axis": "towards a neighbouring P", "isotope": "17O", "quadrupole_coupling_size_MHz": 6.19, "highest_NQR_line_MHz": 1.77}, "O7": {"Vzz_1e21_V_per_m2": 10.5, "asymmetry": 0.28, "Vzz_axis": "towards a neighbouring P", "isotope": "17O", "quadrupole_coupling_size_MHz": 6.48, "highest_NQR_line_MHz": 1.91}, "O8": {"Vzz_1e21_V_per_m2": 9.43, "asymmetry": 0.17, "Vzz_axis": "at 12° to its shortest bond (to P)", "isotope": "17O", "quadrupole_coupling_size_MHz": 5.84, "highest_NQR_line_MHz": 1.74}}}, "structure": {"cell": {"a": 4.975, "b": 6.661, "c": 18.643, "beta": 90.76}, "sites": [["Cr", "4g", 0.2454, 0.1815, 0.4072], ["P", "2e", 0, 0.261, 0.25], ["P", "4g", 0.2444, 0.1248, 0.5764], ["P", "4g", 0.2643, 0.4605, 0.1309], ["O", "4g", 0.0454, 0.0502, 0.9294], ["O", "4g", 0.0671, 0.3585, 0.0821], ["O", "4g", 0.1482, 0.1427, 0.3056], ["O", "4g", 0.2046, 0.4107, 0.213], ["O", "4g", 0.2229, 0.3061, 0.633], ["O", "4g", 0.336, 0.2152, 0.5063], ["O", "4g", 0.4342, 0.0227, 0.111], ["O", "4g", 0.4429, 0.4216, 0.3816]], "relaxed_in": "r²SCAN+U (U = 1 eV on Cr)", "starting_structure": "a calculated one from the Materials Project"}, "ground_state": {"method": "r²SCAN+U", "program": "dft", "energy_above_hull_meV_per_atom": 9, "magnetic_order": "ferromagnetic", "kind_of_order_is_decided_in_this_method": false}, "notes_on_the_results": {"notes": ["By Löwdin's projections, O4's p orbital along the axis of Vzz holds 1.48 electrons, and the two across it 1.80 each on average; O5's p orbital along the axis of Vzz holds 1.47 electrons, and the two across it 1.81 each on average; O7's p orbital along the axis of Vzz holds 1.54 electrons, and the two across it 1.78 each on average. These counts move charge from anions to cations, so they compare only between sites with like neighbours, and to about 0.03 electron. In our tests such counts followed large changes of a gradient, but not always those of about 10%.", "The remaining notes are on the crystal's structure and ground state.", "The magnetic order is undecided, since the lowest states are too close to rank with confidence.", "The electrons with a U may settle in several states, and this is the lowest that a search found in this cell."]}, "run_times": {"this_property": ["r²SCAN+U single point with electric field gradients (46 atoms, 60 k-points, spin-polarised): 72 s on 16 vCPUs (AMD EPYC).", "r²SCAN+U single point (46 atoms, 60 k-points, spin-polarised): 91 s on 16 vCPUs (AMD EPYC).", "Together these used 43 vCPU-minutes."]}}